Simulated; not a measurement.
{"formula": "AgMg2AlTe4", "space_group": "I-42m", "property": "vacancy", "of": {"defect": "Al vacancy", "charge": 0}, "method": {"name": "r²SCAN+rVV10 supercell, relaxed in a fixed cell", "program": "dft", "known_error": "In 25 pure metals the vacancy's energy was 0.3 eV from the measured one on average and up to 1.1 eV off, and five vacancies other than O's in compounds with a gap were 0.2 to 1.1 eV too low; no alloy or metallic compound was checked, and of magnetic compounds only two oxides, whose O vacancies were 0.3 and 0.9 eV too high."}, "notes": ["It is in a supercell of 64 atoms that repeats every 12.8 Å.", "In the compound the chemical potential of Al is at most its element's, and wherever it is lower, the vacancy costs less by as much.", "Only the neutral defect was calculated, though in a crystal with a gap a charged one may cost less.", "The values leave out spin–orbit coupling.", "The remaining notes are on the crystal's structure and ground state.", "r²SCAN+rVV10 puts Cu's and Ag's filled d levels too high, so such a compound's gap is typically 0.6 to 1.1 eV too narrow, and can close.", "With spin–orbit coupling a gap in r²SCAN+rVV10 is usually too narrow, so it needn't be nearer the real one than the gap without."], "caution": "Some of these results are doubtful; see the notes after them.", "structure": {"cell": {"a": 6.402, "c": 12.414}, "sites": [["Ag", "2a", 0, 0, 0], ["Mg", "4d", 0, 0.5, 0.25], ["Al", "2b", 0, 0, 0.5], ["Te", "8i", 0.2378, 0.2378, 0.3794]], "relaxed_in": "r²SCAN+rVV10", "starting_structure": "a calculated one from the Alexandria database"}, "values": {"formation_energy_with_its_atom_put_in_its_element_eV": 3.76, "the_same_with_no_atom_moved_eV": 4.25, "element_as": "fcc Al (space group Fm-3m)", "change_of_net_moment_muB": 1.0}, "ground_state": {"method": "r²SCAN+rVV10", "program": "dft", "energy_above_hull_meV_per_atom": 6, "magnetic_order": "none"}, "notes_on_the_results": {"notes": ["The energy with no atom moved is rough, since it adds the gain by relaxing as found on the relaxation's coarser k-points.", "Relaxing moves the nearest atoms: 4 Te by 0.16 to 0.53 Å inwards. The only distance that shortens by 0.4 Å or more, to under 3.6 Å, is Te–Te, from 4.31 to 2.82 Å.", "The crystal's gap in r²SCAN+rVV10 is 2.31 eV, and the vacancy leaves 1.0 empty states in it, about 0.6 eV above the valence band, and 2.0 empty states in it, about 1.5 eV above the valence band.", "The final run's finer k-points raised the vacancy's energy by 0.09 eV, which is included. A learned potential (PET-OMat) gave DFT its first guess. It also pushed the atoms around this vacancy to look for other minima, and the lowest that it reached in that way led DFT to the form that counts. Such a search can miss a still lower one. Three further starting structures for DFT had a new bond between two of the vacancy's anions, or one anion moved into the empty site. Those gave no clearly lower form. Also relaxed: the same site from its first guess, 0.38 eV higher (its largest move is Te's 0.46 Å and its shortest new contact is Te–Te at 3.40 Å); the same site from a starting structure with an anion in the empty site, 0.67 eV higher (its largest move is Te's 1.21 Å, its shortest new contact is Te–Te at 2.83 Å and its highest filled level lies about 0.3 eV above the valence band)."]}, "run_times": {"this_property": ["The learned potential PET-OMat, relaxations of a supercell with a vacancy (63 atoms, 1 defect position): 24 s on 16 vCPUs (Intel Xeon).", "r²SCAN+rVV10 relaxation in a fixed cell, 13 runs (4 k-points): from 26 s (64 atoms, 5 steps) to 2.3 min (63 atoms, spin-polarised, 8 steps) on 16 vCPUs, summing to 12 min.", "r²SCAN+rVV10 single point, 14 runs (63 atoms, spin-polarised): from 29 s (4 k-points) to 81 s (16 k-points) on 16 vCPUs, summing to 9.7 min.", "r²SCAN+rVV10 single point, 2 runs (8 atoms): 7 s (32 k-points) and 9 s (128 k-points) on 4 vCPUs (AMD EPYC).", "Together these used 6.0 vCPU-hours.", "Its runs, timed or not, include those on the perfect crystal, but not any shared ones behind its element's energy."]}}